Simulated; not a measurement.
{"formula": "RhPSe", "space_group": "P2_13", "property": "phonon spectrum", "method": {"name": "harmonic phonons by finite displacements in r²SCAN", "program": "The DFT code for the forces and phonopy 4.13 for the interpolation, with our own scripts for the force constants and sums", "known_error": "In our tests of r²SCAN on insulators without moments, the highest optical frequency at Γ, without any longitudinal shift, was typically 1.3% from the measured one (91 crystals) and the entropy at 298 K 1.2% (62), with nine in ten within about 6 and 4%, but one soft polar mode was 30% too low."}, "notes": ["The force constants are from frozen waves at 4 distinct wavevectors, on a superlattice that is at least 11 Å across.", "The LO–TO splitting is from Born charges and ε∞ found by perturbation theory with r²SCAN.", "The optical frequencies at Γ are without the shift of the longitudinal modes.", "The sums over the modes are given whether or not the crystal survives to each temperature, and leave out anharmonicity and thermal expansion.", "An instability between the calculated wavevectors could be missed, as could a weak one to a uniform strain.", "The Debye temperature is that of a Debye spectrum with the same mean frequency, and can lie far from the usual one, which rests on the sound waves.", "The dispersion's lines are in the reciprocal axes of the conventional cell, and run from Γ up to the wave that doubles the primitive cell. A point with * is interpolated, which is least sure for the lowest branches, and can make a real mode imaginary. At ζ = 0 the longitudinal modes have their shift for that direction.", "The remaining notes are on the crystal's structure and ground state.", "A real form can lie above another if it is made at high pressure or temperature. DFT can also misrank two forms, as r²SCAN puts rutile above anatase, and hcp Co above bcc.", "The gap in r²SCAN is typically 20 to 30% too narrow, by our tests."], "structure": {"cell": {"a": 5.826}, "sites": [["Rh", "4a", 0.0138, 0.0138, 0.0138], ["P", "4a", 0.6135, 0.6135, 0.6135], ["Se", "4a", 0.3847, 0.3847, 0.3847]], "relaxed_in": "r²SCAN", "starting_structure": "a calculated one from the Materials Project"}, "values": {"has_imaginary_modes": false, "highest_frequency_cm-1": 412, "optical_frequencies_at_gamma_cm-1": [146, 148, 148, 148, 159, 159, 210, 210, 210, 216, 216, 216, 225, 232, 232, 243, 243, 243, 251, 251, 251, 343, 343, 357, 357, 357, 368, 381, 381, 381, 395, 395, 395], "highest_longitudinal_frequency_at_gamma_cm-1": 408, "frequencies_at_zone_boundary_cm-1": {"X": [95, 95, 98, 98, 168, 168, 178, 178, 180, 180, 188, 188, 195, 195, 218, 218, 230, 230, 237, 237, 247, 247, 258, 258, 344, 344, 349, 349, 370, 370, 388, 388, 390, 390, 403, 403], "M": [133, 133, 135, 135, 154, 154, 155, 155, 181, 181, 194, 194, 205, 205, 205, 205, 227, 227, 230, 230, 249, 249, 253, 253, 348, 348, 353, 353, 362, 362, 388, 388, 399, 399, 409, 409], "R": [154, 154, 154, 154, 160, 160, 160, 160, 167, 167, 167, 167, 220, 220, 220, 220, 223, 223, 223, 223, 243, 243, 243, 243, 351, 351, 351, 351, 378, 378, 378, 378, 411, 411, 411, 411]}, "dispersion_cm-1": {"(ζ, 0, 0)": {"ζ = 0": [0, 0, 0, 146, 148, 148, 148, 159, 159, 210, 210, 212, 216, 216, 217, 225, 232, 232, 243, 243, 243, 251, 251, 253, 343, 343, 357, 357, 360, 368, 381, 381, 389, 395, 395, 408], "ζ = 1/4*": [49, 51, 94, 134, 136, 157, 162, 162, 168, 200, 200, 204, 208, 210, 219, 223, 231, 235, 236, 241, 244, 250, 254, 255, 343, 344, 350, 358, 361, 378, 378, 385, 391, 391, 401, 406], "ζ = 1/2": [95, 95, 98, 98, 168, 168, 178, 178, 180, 180, 188, 188, 195, 195, 218, 218, 230, 230, 237, 237, 247, 247, 258, 258, 344, 344, 349, 349, 370, 370, 388, 388, 390, 390, 403, 403]}, "(ζ, ζ, 0)": {"ζ = 0": [0, 0, 0, 146, 148, 148, 148, 159, 159, 210, 210, 212, 216, 216, 217, 225, 232, 232, 243, 243, 243, 251, 251, 253, 343, 343, 357, 357, 360, 368, 381, 381, 389, 395, 395, 408], "ζ = 1/4*": [72, 86, 119, 140, 144, 149, 156, 164, 178, 190, 194, 196, 206, 211, 214, 221, 228, 231, 238, 238, 243, 251, 254, 256, 342, 346, 352, 357, 362, 371, 381, 386, 392, 394, 404, 408], "ζ = 1/2": [133, 133, 135, 135, 154, 154, 155, 155, 181, 181, 194, 194, 205, 205, 205, 205, 227, 227, 230, 230, 249, 249, 253, 253, 348, 348, 353, 353, 362, 362, 388, 388, 399, 399, 409, 409]}, "(ζ, ζ, ζ)": {"ζ = 0": [0, 0, 0, 146, 148, 148, 148, 159, 159, 210, 210, 212, 216, 216, 217, 225, 232, 232, 243, 243, 243, 251, 251, 253, 343, 343, 357, 357, 360, 368, 381, 381, 389, 395, 395, 408], "ζ = 1/4*": [97, 98, 138, 143, 149, 157, 160, 162, 169, 187, 190, 192, 203, 209, 209, 219, 225, 232, 235, 238, 242, 251, 253, 255, 343, 346, 355, 358, 362, 369, 384, 385, 394, 397, 407, 410], "ζ = 1/2": [154, 154, 154, 154, 160, 160, 160, 160, 167, 167, 167, 167, 220, 220, 220, 220, 223, 223, 223, 223, 243, 243, 243, 243, 351, 351, 351, 351, 378, 378, 378, 378, 411, 411, 411, 411]}}, "density_of_states": {"bin_width_cm-1": 25, "percent_of_modes": [0, 0, 1, 2, 3, 6, 12, 10, 11, 16, 6, 0, 0, 6, 11, 10, 7]}, "mean_frequency_cm-1": 253, "mean_frequency_by_element_cm-1": {"Rh": 204, "P": 348, "Se": 207}, "debye_temperature_of_the_mean_frequency_K": 486, "widest_gap_cm-1": 84, "branch_groups": [{"branches": 24, "range_cm-1": [0, 258], "kinetic_energy_percent": {"Se": 47, "Rh": 46}}, {"branches": 12, "range_cm-1": [342, 412], "kinetic_energy_percent": {"P": 87}}], "zero_point_energy_meV_per_atom": 47.1, "vibrational_free_energy_meV_per_atom": {"50 K": 47, "100 K": 45, "200 K": 35, "298 K": 15, "600 K": -87, "1000 K": -280}, "vibrational_entropy_J_per_K_mol_atoms": {"50 K": 0.9, "100 K": 5.2, "200 K": 15.4, "298 K": 23.6, "600 K": 39.8, "1000 K": 52.3}, "isochoric_heat_capacity_J_per_K_mol_atoms": {"50 K": 2.8, "100 K": 10.3, "200 K": 18.8, "298 K": 21.8, "600 K": 24.1, "1000 K": 24.6}, "isochoric_specific_heat_at_298_K_J_per_g_K": 0.307, "mean_on_site_force_constant_N_per_m": {"Rh": 278, "P": 232, "Se": 218}, "rms_displacement_along_one_axis_at_298_K_Å": {"Rh": 0.052, "P": 0.059, "Se": 0.057}, "rms_displacement_along_one_axis_at_0_K_Å": {"Rh": 0.03, "P": 0.042, "Se": 0.034}}, "ground_state": {"method": "r²SCAN", "program": "dft", "energy_above_hull_meV_per_atom": 20, "magnetic_order": "none"}, "notes_on_the_results": {"notes": ["The zone's boundary is listed only where a wave doubles the cell. The softest mode there has 47% of its kinetic energy on Rh, 40% on Se and 13% on P, and moves the atoms mostly across the wavevector.", "The remaining notes are on the crystal's structure and ground state.", "The crystal lies 20 meV per atom above another structure of this formula, one from Alexandria in space group Pca2_1."]}, "run_times": {"this_property": ["r²SCAN single point, 7 runs (12 atoms, 128 k-points): 18 to 57 s each on 4 vCPUs (AMD EPYC), summing to 5.2 min.", "r²SCAN single point, 21 runs (24 atoms): from 21 s to 34 s (both of those: 64 k-points) on 16 vCPUs (AMD EPYC), summing to 9.0 min.", "r²SCAN DFPT permittivity and Born charges with their ground state (12 atoms, 5×5×5 k-mesh, further k-points of its own for the field's response): 21 s on 16 vCPUs (AMD EPYC).", "phonopy, phonon spectrum and thermal properties from given force constants (12 atoms): 2 s on 4 vCPUs (AMD EPYC).", "phonopy, phonon density of states from given force constants (12 atoms): 2 s on 4 vCPUs (AMD EPYC).", "phonopy, phonon dispersion from given force constants (12 atoms): 2 s on 4 vCPUs (AMD EPYC).", "Together these used 2.8 vCPU-hours."]}}